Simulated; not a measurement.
{"formula": "MgInSn2Se5", "space_group": "Cmc2_1", "property": "electric field gradients and quadrupole couplings", "method": {"name": "r²SCAN+rVV10", "program": "dft", "known_error": "In our tests on 74 crystals, 83 quadrupole couplings of various elements lay typically 10% from the measured ones, and within 25% four times in five, though small ones can be far off."}, "notes": ["The gradients are for atoms at rest. Vzz is the tensor's principal value of largest size. A coupling is the size of eQVzz/h, for the isotope's tabulated quadrupole moment Q (Stone, IAEA, INDC(NDS)-0833, 2021). A site's number counts its element's sites in the structure's order.", "Spin–orbit coupling is left out, which can move the gradients at and beside In and Sn. In our tests it moved some heavy elements' by next to nothing, and Bi's in Bi₂Se₃ by over half."], "caution": "Some of these results are doubtful; see the notes after them.", "structure": {"cell": {"a": 3.941, "b": 18.804, "c": 12.883}, "sites": [["Mg", "4a", 0, 0.1951, 0], ["In", "4a", 0, 0.4452, 0.3996], ["Sn", "4a", 0, 0.1217, 0.2961], ["Sn", "4a", 0, 0.167, 0.6631], ["Se", "4a", 0, 0.0464, 0.0236], ["Se", "4a", 0, 0.3063, 0.6477], ["Se", "4a", 0, 0.31, 0.3455], ["Se", "4a", 0, 0.3436, 0.0179], ["Se", "4a", 0, 0.4771, 0.7395]], "relaxed_in": "r²SCAN+rVV10", "starting_structure": "a calculated one from the Alexandria database"}, "values": {"sites": {"Mg": {"Vzz_1e21_V_per_m2": -0.14, "asymmetry": 0.36, "isotope": "25Mg", "quadrupole_coupling_size_MHz": 0.682, "highest_NQR_line_MHz": 0.2}, "In": {"Vzz_1e21_V_per_m2": 7.19, "asymmetry": 0.46, "Vzz_axis": "towards a neighbouring Se", "isotope": "115In", "quadrupole_coupling_size_MHz": 134, "highest_NQR_line_MHz": 22.0}, "Sn1": {"Vzz_1e21_V_per_m2": 16.0, "asymmetry": 0.42}, "Sn2": {"Vzz_1e21_V_per_m2": -6.74, "asymmetry": 0.28}, "Se1": {"Vzz_1e21_V_per_m2": -17.4, "asymmetry": 0.28}, "Se2": {"Vzz_1e21_V_per_m2": 12.1, "asymmetry": 0.23}, "Se3": {"Vzz_1e21_V_per_m2": -7.16, "asymmetry": 0.97}, "Se4": {"Vzz_1e21_V_per_m2": -24.1, "asymmetry": 0.72}, "Se5": {"Vzz_1e21_V_per_m2": 8.42, "asymmetry": 0.31}}}, "ground_state": {"method": "r²SCAN+rVV10", "program": "dft", "energy_above_hull_meV_per_atom": 105, "magnetic_order": "none"}, "notes_on_the_results": {"notes": ["By Löwdin's projections, In's p orbital along the axis of Vzz holds 0.54 electrons, and the two across it 0.58 each on average. These counts move charge from anions to cations, so they compare only between sites with like neighbours, and to about 0.03 electron. In our tests an imbalance of under 0.2 electron followed the gradient poorly.", "At Mg, Sn1, Sn2, Se1, Se2, Se3, Se4 and Se5, a coarser mesh of k-points may change the gradient by up to a quarter, or by 0.04 × 10²¹ V/m² where it is small.", "Where the asymmetry is near 1, Vzz's sign and axis say little."]}, "run_times": {"this_property": ["r²SCAN+rVV10 single point with electric field gradients, 2 runs (18 atoms): 33 s (180 k-points) and 54 s (432 k-points) on 16 vCPUs (AMD EPYC).", "r²SCAN+rVV10 single point (18 atoms, 180 k-points): 50 s on 16 vCPUs (AMD EPYC).", "Together these used 37 vCPU-minutes."]}}